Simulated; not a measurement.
{"formula": "K3Zn(NO3)Cl4", "space_group": "Pnma", "property": "refractive index and optical absorption", "method": {"name": "r²SCAN by independent particles, moved to HSE06's gap, without excitons, local fields, phonons or spin–orbit coupling", "program": "dft", "known_error": "In our tests on 54 crystals with direct gaps over 1.2 eV, it missed the refractive index measured below the gap by 3% on average, while Abbe numbers were about a quarter too high, and absorption near the edge was often only half the measured."}, "notes": ["The nitrate ion also absorbs light near 4.1 eV, by an excitation within the ion, which a band gap leaves out (in water at 303 nm: Holliman et al., 2017, Sci. Rep. 7, 11105).", "The remaining notes are on the crystal's structure and ground state.", "The gap in r²SCAN is typically 20 to 30% too narrow, by our tests."], "values": {"refractive_index_at_long_wavelengths": 1.58, "electronic_permittivity": 2.49, "refractive_index_at_589_nm": 1.59, "refractive_index_at_589_nm_by_polarisation": {"along a": 1.61, "along b": 1.62, "along c": 1.55}, "birefringence_at_long_wavelengths": 0.065, "birefringence_at_589_nm": 0.07, "abbe_number": 52, "onset_of_direct_absorption_at_1_per_μm_eV": 6.31, "onset_above_band_gap_eV": 0.82, "onset_of_direct_absorption_at_10_per_μm_eV": 6.58, "direct_absorption_at_589_nm_per_μm": 0, "efficiency_of_an_ideal_solar_cell_0.5_μm_thick_by_direct_absorption_percent": 0.0}, "structure": {"cell": {"a": 9.248, "b": 9.672, "c": 12.004}, "sites": [["K", "4c", 0.0768, 0.25, 0.0393], ["K", "8d", 0.1252, 0.5057, 0.317], ["Zn", "4c", 0.178, 0.25, 0.5913], ["N", "4c", 0.342, 0.25, 0.2696], ["Cl", "4c", 0.124, 0.25, 0.7767], ["Cl", "4c", 0.4652, 0.25, 0.0022], ["Cl", "8d", 0.193, 0.5588, 0.0501], ["O", "4c", 0.2117, 0.25, 0.2401], ["O", "8d", 0.0947, 0.6376, 0.786]], "relaxed_in": "r²SCAN", "starting_structure": "a measured one from the Crystallography Open Database"}, "ground_state": {"method": "r²SCAN", "program": "dft", "energy_above_hull_meV_per_atom": 0, "magnetic_order": "none"}, "notes_on_the_results": {"notes": ["Every transition is moved up by 1.50 eV, which makes the least direct gap 5.49 eV, as in HSE06. That is also its band gap.", "The transition across r²SCAN's least direct gap, at Γ, is forbidden or nearly so: its Kane energy 2|p|²/m is under 0.01 eV. The first transition at that point whose mean Kane energy is 1 eV or more lies 1.60 eV higher.", "Direct absorption that is under 1 per μm, but can still matter in a thick piece, begins at the least direct gap of 5.49 eV.", "The polarisations' onsets lie close together: their spread, from where one reaches 1 per μm to where all do, is 0.07 eV.", "Up to 12 eV, the mean ε₂, smoothed by 0.1 eV, has 5 peaks, of which the lowest in energy and the most prominent are 0.82 at 6.7 eV, 2.5 at 7.4 eV, 1.4 at 8.3 eV and 3.6 at 10.9 eV.", "The onsets share the error of HSE06's gap. In our tests on crystals other than halides to which it gave 4 to 6 eV, HSE06 missed 14 measured band gaps by 0.4 eV on average, nearly always too narrow, and 28 edges of absorption by as much, either way."]}, "run_times": {"this_property": ["HSE06 single point with band energies (48 atoms, 4 k-points, bands at 4 k-points): 34 s on 32 vCPUs (AMD EPYC).", "r²SCAN single point with independent-particle optics (48 atoms, 3×3×3 k-mesh, 379 bands, k·p interpolation between the k-points): 78 s on 16 vCPUs (AMD EPYC).", "r²SCAN single point with independent-particle optics (48 atoms, 3×3×3 k-mesh, 1 k-point for the optics, 102 empty bands): 36 s on 16 vCPUs (AMD EPYC).", "Together these used 49 vCPU-minutes."]}}